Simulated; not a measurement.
{"title": "A matched pair for the selective deposition of Ru: RuO₄, with EtOH as the inhibitor, on Cu(111) and on SiOCH", "precursor": "RuO₄ [ruthenium tetroxide]", "inhibitor": "EtOH [ethanol]", "co-reactant": "H₂ [hydrogen]", "series": ["Selective deposition: each precursor, after EtOH [ethanol], on two surfaces. The first is bare Cu(111), and the second is methylated amorphous SiO₂ (a model of SiOCH), with 2.8 Si–CH₃ and 1.4 OH per nm²", "Selective deposition: RuO₄ [ruthenium tetroxide], after each inhibitor, on two surfaces. The first is bare Cu(111), and the second is methylated amorphous SiO₂ (a model of SiOCH), with 2.8 Si–CH₃ and 1.4 OH per nm²"], "method": "Plane-wave PAW DFT, on periodic slabs. Learned potentials quenched any glass and proposed the poses and paths, and r²SCAN+rVV10 refined the lowest, so it gives the structures, bond lengths and charges. The other functionals' energies are single points on those structures, with hybrids only where the slab has a gap. A lower pose or path may exist, and only a few sorts of first reaction were searched. On a layer those were up to three sorts at what is left of the surface, and one attack on the inhibitor.", "known_errors": "Such calculations failed our test of whether they predict a measured selectivity. A kinetic rule, which we fixed beforehand, turned their energies into a call of growth on one surface, on the other, or with no selectivity. It was right for 22 of 50 published cases (44%), where always saying “no selectivity” is right for 25. Of the 25 selective cases it got 6 and had 3 backwards, and it called 9 of the other 25 selective. Where all the functionals agreed it was right for 19 of 38. On 24 further cases it got 11, as does that same guess. This tests the slabs, the energies and that rule together, and says nothing of any one energy's accuracy. The simpler comparisons of rates that are given here weren't tested themselves, and neither they nor the methods' agreement should be read as a forecast of whether or where a film grows. Each surface is one small, ideal patch, which is taken to stay as it is. A rate is that of the most reactive site that was found, however scarce, so a face with few such sites can seem as reactive as one with many. Steps, grain boundaries, dirt, later reactions, the precursor's decomposition in the gas and the growth of nuclei are left out, so a ratio of first steps' rates isn't a film's selectivity. This method's transition states missed our check against measurements: r²SCAN+rVV10 put 18 of 19, mostly of small molecules on silicon and metals, lower against the gas than experiments do, and was off by 0.38 eV on average (76% of their mean size, or 3.7 decades in a rate at 250 °C), and rev-vdW-DF2 by 0.30 eV (59%). A second check judged r²SCAN+rVV10's mean errors by pass marks that we fixed beforehand. Its measurements are mostly of small molecules, and its desorptions mostly of weakly bound ones, near 200 K. The 55 free-energy barriers to desorption from metals were 22% off, mostly too high, which passes, but is no better than guessing one value for all (rev-vdW-DF2 was 30% off, mostly too low, and misses). Without Au and Ag r²SCAN+rVV10's error is 32%, which would miss. The 31 on bare oxides and graphite were 18% off, which passes (rev-vdW-DF2 was 29% off, and misses). The 20 prefactors of desorption were 1.5 decades off, mostly too high, which only just passes, but is no better than guessing one value for all. The 16 free-energy barriers to a first reaction on metals were 26% off, mostly too low, which misses (rev-vdW-DF2 was 26% off, mostly too low, and misses). The 14 free-energy barriers to a layer's decomposition on metals were 51% off, mostly too high, which misses, and is no better than guessing one value for all (rev-vdW-DF2 was 50% off, and misses). The worst was four times too high, in a perfect layer that left its fragments no free site, and 3 more layers gave no value. The 10 chances that a precursor reacts at a collision were 4.2 decades off, too high in 8, which misses, and is no better than guessing one value for all (rev-vdW-DF2 was 4.0 decades off, too high in 8, and misses). About half of those references are our estimates from the dose that saturates a face, whereas the calculation is for its best site. The 12 chances that H₂ or CH₄ reacts at a collision with a metal were 1.6 decades off, too high in 12, which passes (rev-vdW-DF2 was 1.0 decades off, too high in 10, and passes). The 43 full layers' densities were 27% off, which misses. On metals the outcome was right for 42 of 43 molecules that react on heating, and 18 of 27 that leave whole, which misses. Another 5 of its slowest cases hadn't ended. No rate was checked for a precursor of Mo, Ru or Hf, on a native oxide, or for any precursor on a layer. The SiOCH slab may not be in its lowest form. ", "definitions": "Energies are electronic ones, in eV, with no zero-point term. A binding energy, a top and a reaction energy count from the surface and the molecule apart, and are negative where they lie lower. A reaction's top is its highest saddle, or what stands in for one, and its products may lie higher still. Its barrier is that top above the whole molecule's bound state, as it's given. No barrier was searched between that state and the gas or a path's start, so the desorption barrier is taken as the binding's size. A reaction's values are those of the site where its path was followed, and its product may lie lower at another. A table of the fastest reaction's rates takes each method's own fastest at each temperature. But on a layer each reaction's way in from the gas was followed too, and gives the top where it's the harder step. A layer's loss counts from the intact layer, with any co-reactant apart. It's that of one of the better-held molecules, so a weaker one may go sooner, and the last ones later. A method that has no value for it is given r²SCAN+rVV10's in the fates. Those and the uptakes are a freshly dosed layer's, before any co-reactant. A star marks what is bound to the surface, and ·H a molecule or ligand that has taken up a hydrogen.", "rates": {"about": "Rates are by transition-state theory, from each named method's energies on r²SCAN+rVV10's structures, with a value for each temperature. The spread is the range of the methods' logarithms. rev-vdW-DF2 and optB88-vdW are close kin, so their agreement shows little. Gases are ideal, with their translation, rigid rotation, symmetry number and spin. Calculated vibrations are r²SCAN+rVV10's harmonic ones, of the whole molecule and of the surface's light atoms that it engages. A small imaginary one counts as real, and any under 50 cm⁻¹ is raised to that. Vibrations from the clean face are r²SCAN+rVV10's harmonic ones for the same sort of state without the inhibitor, so they leave out any entropy that crowding takes. Estimated vibrations come from a rule of ours, which turns a gas's rigid motions into soft vibrations and is fitted to calculated ones, so their prefactors are only typical ones. On 919 calculated states, most of them outside that fit, it misses the free energy's thermal part by 12% on average (about 13-fold in a rate at 280 °C), and by far more with bulky ligands, so it's shifted to match a like calculated state where there is one. Every site is taken to cover 0.2 nm², to match the calculated one, to ignore its neighbours and to trap each molecule that strikes it while it's empty. Desorption follows from that by detailed balance. “At once” marks a constant over kT/h, about 10¹³ s⁻¹, where this theory fails and no spread is given. A reaction's rate is how fast an unreacted site is converted for good, if that were its only reaction. A product can fall back until its by-product leaves, or until a further step uses it up, which is assumed to take a second. Only the time that a site spends unreacted is counted, so a rate can exceed that step's. A layer's group that leaves as a molecule counts as lost only once it's in the gas. An H atom that splits off an arriving molecule on a metal is assumed not to return. The rate includes the wait for a molecule, so it can't exceed the collisions, and methods that all reach that limit may still differ on the barrier. Tunnelling, other conformers and a weakly bound molecule's free gliding are left out, so the spread isn't the whole error. These are single steps on an ideal face, and not rates of growth.", "celsius": [150, 250, 350], "pressures_Pa": {"precursor": 10, "inhibitor": 100, "co-reactant": 100}}, "surfaces": {"Cu(111)": {"is": "bare Cu(111)", "work_function_eV": {"r²SCAN+rVV10": 4.93}}, "SiOCH": {"is": "methylated amorphous SiO₂ (a model of SiOCH), with 2.8 Si–CH₃ and 1.4 OH per nm²", "note": "This is one patch of 1.5 nm² of one glass, whose sites differ from each other and from other patches'. It has strained small rings, and hollows about 5 Å deep. Its methyls are all on top, where a real low-k film also has them inside, and often pores.", "slab's_band_edges_from_the_vacuum_eV": {"r²SCAN+rVV10": {"highest_filled": -7.73, "lowest_empty": -1.43}, "HSE06-D3(BJ)": {"highest_filled": -8.57, "lowest_empty": -1.24}}}}, "precursor_on_the_clean_surfaces": {"Cu(111)": {"cell": "0.88 nm², 64 atoms before the gas, 4×4 k-points and 540 eV", "whole_molecule": {"held_by": "9 bonds between its O and the face's Cu and 1 bond between its Ru and the face's Cu", "shortest_distances_Å": {"its O to the face's Cu": 1.97, "its Ru to the face's Cu": 2.66}, "its_most_stretched_bond": "Ru–O, by 14%", "bader_charge_of_the_bound_molecule_e": -1.94, "binding_energy_eV": {"r²SCAN+rVV10": -3.62, "rev-vdW-DF2": -2.58, "optB88-vdW": -2.7, "spread": "1.04 eV (29%)"}, "vibrations": "calculated", "desorption": {"log10_prefactor_per_second_at_250_C": 16.9, "log10_rate_constant_per_second": {"r²SCAN+rVV10": [-25.5, -17.4, -11.9], "rev-vdW-DF2": [-13.1, -7.3, -3.5], "optB88-vdW": [-14.5, -8.4, -4.4], "spread": [12.4, 10.1, 8.4]}}}, "fastest_reaction_by_r²SCAN+rVV10_at_250_C": {"equation": "RuO₄ → RuO₃* + O*", "doubts": ["Some of these results are doubtful; see the notes after them."], "sort": "scission of its Ru–O bond", "lengths_at_its_top_Å": {"Ru–O, parting": 2.71}, "bader_charge_of_the_gas's_atoms_at_its_end_e": -2.28, "reaction_energy_eV": {"r²SCAN+rVV10": -3.31, "rev-vdW-DF2": -2.19, "optB88-vdW": -2.28, "spread": "1.12 eV (34%)"}, "vibrations": "calculated", "log10_prefactor_per_second_at_250_C": 13.0, "notes_on_the_results": {"doubts": ["By r²SCAN+rVV10 at 250 °C its product mostly falls back, so its rate rests on the assumed further step, and would be higher if that is quicker, as when its parts move apart on the metal or one of them desorbs.", "One of its bonds parts where no saddle was located, so its saddle is that of another stage.", "Its reaction energy is that of a lower form of the product, to which no way was calculated."]}}}, "SiOCH": {"cell": "1.45 nm², 109 atoms before the gas, 1×1 k-points and 540 eV", "doubts": ["Some of these results are doubtful; see the notes after them."], "whole_molecule": {"held_by": "1 hydrogen bond between its O and the face's H", "shortest_distances_Å": {"its O to the face's H": 2.04}, "bader_charge_of_the_bound_molecule_e": -0.03, "binding_energy_eV": {"r²SCAN+rVV10": -0.6, "rev-vdW-DF2": -0.48, "optB88-vdW": -0.69, "HSE06-D3(BJ)": -0.7, "ωB97M-V": -0.58, "spread": "0.22 eV (37%)"}, "vibrations": "calculated", "desorption": {"log10_prefactor_per_second_at_250_C": 15.4, "log10_rate_constant_per_second": {"r²SCAN+rVV10": [9.5, 10.7, 11.4], "rev-vdW-DF2": [11.0, 11.9, 12.5], "optB88-vdW": [8.5, 9.8, 10.7], "HSE06-D3(BJ)": [8.4, 9.8, 10.6], "ωB97M-V": [9.8, 10.9, 11.6], "spread": [2.6, 2.1, 1.9]}}}, "fastest_reaction_by_r²SCAN+rVV10_at_250_C": {"equation": "C–H* + RuO₄ → C–(RuO₄·H)*", "doubts": ["Some of these results are doubtful; see the notes after them."], "sort": "addition of the face's C–H to two of its oxo ligands", "lengths_at_its_top_Å": {"C–H, parting": 1.49, "H–O, forming": 1.12, "O–C, forming": 2.27}, "bader_charge_of_the_gas's_atoms_at_its_end_e": -1.21, "reaction_energy_eV": {"r²SCAN+rVV10": -1.36, "rev-vdW-DF2": -1.07, "optB88-vdW": -1.23, "HSE06-D3(BJ)": -2.16, "ωB97M-V": -2.54, "spread": "1.47 eV (108%)"}, "vibrations": "calculated", "log10_prefactor_per_second_at_250_C": 11.5, "notes_on_the_results": {"doubts": ["Its reaction energy is that of a lower form of the product, to which no way was calculated."]}}, "other_reactions": [{"equation": "O–H* + RuO₄ → O–RuO₃(OH)*", "r²SCAN+rVV10": {"reaction_energy_eV": 0.54}, "notes_on_the_results": {"doubts": ["At 250 °C its product mostly falls back."]}}], "notes_on_the_results": {"doubts": ["The search for poses also met a reacted state at about -1.7 eV in r²SCAN+rVV10, below the bound molecule and every product on the surface that is given. No path to it is given, so the molecule may be held more firmly than these values and rates suggest."]}}}, "inhibitor_on_the_clean_surfaces": {"Cu(111)": {"cell": "0.88 nm², 64 atoms before the gas, 4×4 k-points and 540 eV", "whole_molecule": {"held_by": "1 bond between its O and the face's Cu", "shortest_distances_Å": {"its O to the face's Cu": 2.19}, "bader_charge_of_the_bound_molecule_e": 0.0, "binding_energy_eV": {"r²SCAN+rVV10": -0.65, "rev-vdW-DF2": -0.46, "optB88-vdW": -0.53, "spread": "0.19 eV (29%)"}, "vibrations": "calculated", "desorption": {"log10_prefactor_per_second_at_250_C": 15.9, "log10_rate_constant_per_second": {"r²SCAN+rVV10": [9.3, 10.6, 11.4], "rev-vdW-DF2": [11.5, 12.3, 12.9], "optB88-vdW": [10.6, 11.7, 12.3], "spread": [2.2, 1.7, 1.5]}}}, "fastest_reaction_by_r²SCAN+rVV10_at_250_C": {"equation": "EtOH → OEt* + H*, by O–H scission", "doubts": ["Some of these results are doubtful; see the notes after them."], "sort": "scission of its O–H bond", "lengths_at_its_top_Å": {"O–H, parting": 1.39}, "bader_charge_of_the_gas's_atoms_at_its_end_e": -0.89, "vibrations": "calculated", "log10_prefactor_per_second_at_250_C": 12.9, "notes_on_the_results": {"doubts": ["By r²SCAN+rVV10 at 250 °C its H could return within a second, so its rate holds only if that H is carried off.", "Its reaction energy is that of a lower form of the product, to which no way was calculated."]}}, "other_reactions": [{"equation": "EtOH → C₂H₅O* + H*, by C–H scission", "doubts": ["Some of these results are doubtful; see the notes after them."], "notes_on_the_results": {"doubts": ["Its reaction energy is that of a lower form of the product, to which no way was calculated."]}}]}, "SiOCH": {"cell": "1.45 nm², 109 atoms before the gas, 1×1 k-points and 540 eV", "whole_molecule": {"held_by": "1 hydrogen bond between its O and the face's H and 1 hydrogen bond between its H and the face's O", "shortest_distances_Å": {"its O to the face's H": 1.7, "its H to the face's O": 2.17}, "bader_charge_of_the_bound_molecule_e": 0.03, "binding_energy_eV": {"r²SCAN+rVV10": -0.77, "rev-vdW-DF2": -0.73, "optB88-vdW": -0.86, "HSE06-D3(BJ)": -0.78, "ωB97M-V": -0.77, "spread": "0.13 eV (17%)"}, "vibrations": "calculated", "desorption": {"log10_prefactor_per_second_at_250_C": 16.5, "log10_rate_constant_per_second": {"r²SCAN+rVV10": [8.6, 10.2, 11.2], "rev-vdW-DF2": [9.2, 10.6, 11.5], "optB88-vdW": [7.6, 9.3, 10.4], "HSE06-D3(BJ)": [8.6, 10.1, 11.1], "ωB97M-V": [8.6, 10.2, 11.2], "spread": [1.6, 1.3, 1.1]}}}, "fastest_reaction_by_r²SCAN+rVV10_at_250_C": {"equation": "OH* + EtOH → OEt* + H₂O", "sort": "condensation of its O–H with the face's O–H group", "lengths_at_its_top_Å": {"O–H, parting": 1.13, "Si–O, parting": 1.86, "H–O, forming": 1.32, "Si–O, forming": 1.79}, "reaction_energy_with_the_by_product_in_the_gas_eV": {"r²SCAN+rVV10": -0.18, "rev-vdW-DF2": -0.18, "optB88-vdW": -0.26, "HSE06-D3(BJ)": -0.2, "ωB97M-V": -0.22, "spread": "0.08 eV (44%)"}, "desorption_barrier_of_the_by_product_eV": {"r²SCAN+rVV10": 0.34, "rev-vdW-DF2": 0.3, "optB88-vdW": 0.35, "HSE06-D3(BJ)": 0.31, "ωB97M-V": 0.31, "spread": "0.05 eV (15%)"}, "vibrations": "calculated and estimated", "log10_prefactor_per_second_at_250_C": 11.6}, "other_reactions": [{"equation": "EtOH → OEt* + H*, by O–H scission, opening one of the face's Si–O bonds", "notes_on_the_results": {"doubts": ["At 250 °C its product mostly falls back."]}}]}}, "inhibitor_layers": {"Cu(111)": {"form": "a layer of C₂H₅O from EtOH, held by O–Cu bonds (EtOH → C₂H₅O* + ½ H₂)", "molecules_in_the_cell": 7, "molecules_per_nm2": 4.7, "height_Å": 4.3, "bonds_to_the_face": {"O–Cu": {"for_each_molecule": 3.0, "mean_Å": 2.03}}, "share_of_the_face_hidden_from_above": 0.85, "widest_opening_from_above_Å": 1.5, "widest_opening_with_one_missing_Å": 2.9, "energy_of_adding_the_first_eV": {"r²SCAN+rVV10": -0.61, "rev-vdW-DF2": -0.32, "optB88-vdW": -0.41, "spread": "0.29 eV (48%)"}, "loss_by_heat": {"equation": "C₂H₅O* → C₂H₄O + H*", "reaction_energy_with_the_by_product_in_the_gas_eV": {"r²SCAN+rVV10": 1.18, "rev-vdW-DF2": 0.93, "optB88-vdW": 1.08, "spread": "0.25 eV (21%)"}, "vibrations": "calculated", "log10_rate_per_molecule_per_second": {"r²SCAN+rVV10": [2.8, 4.9, 6.3], "rev-vdW-DF2": [3.7, 5.6, 6.9], "optB88-vdW": [3.3, 5.3, 6.6], "spread": [0.9, 0.7, 0.6]}}, "loss_by_H₂": {"equation": "C₂H₅O* + H₂ → EtOH + H*", "reaction_energy_with_the_by_product_in_the_gas_eV": {"r²SCAN+rVV10": 0.17, "rev-vdW-DF2": 0.05, "optB88-vdW": 0.25, "spread": "0.20 eV (118%)"}, "vibrations": "calculated", "log10_rate_per_molecule_per_second": {"r²SCAN+rVV10": [-1.4, -0.4, 0.3], "rev-vdW-DF2": [-1.9, -0.8, -0.1], "optB88-vdW": [-2.5, -1.3, -0.5], "spread": [1.1, 0.9, 0.8]}}}, "SiOCH": {"doubts": ["Some of these results are doubtful; see the notes after them."], "height_Å": 2.4, "bonds_to_the_face": {"O–Si": {"for_each_molecule": 1.0, "mean_Å": 1.63}}, "hydrogen_bonds": {"the face's O–H to its O": {"for_each_molecule": 0.4, "mean_Å": 1.77}}, "share_of_the_face_hidden_from_above": 0.6, "widest_opening_from_above_Å": 4.0, "widest_opening_with_one_missing_Å": 4.1, "face's_protons_left_in_the_cell": {"O–H": 7}, "energy_of_adding_the_first_eV": {"r²SCAN+rVV10": -1.29, "rev-vdW-DF2": -1.25, "optB88-vdW": -1.39, "HSE06-D3(BJ)": -1.29, "ωB97M-V": -1.29, "spread": "0.14 eV (11%)"}, "notes_on_the_results": {"doubts": ["By r²SCAN+rVV10 this form wouldn't be taken up in 100 s at 100 Pa and then stay for a second, between 100 and 300 °C, so the layer may not form.", "Its first molecule's energy is -1.29 eV in r²SCAN+rVV10, where the separate calculation of its reactions on the clean face gave -0.85, at another site or in another pose or cell."]}}}, "precursor_on_a_full_layer": {"Cu(111)": {"note": "These take the layer as given, though r²SCAN+rVV10 doesn't show it to stay at 150 or 250 or 350 °C.", "cell": "1.48 nm², with 164 atoms in the slab and its layer, 2×2 k-points and a cutoff of 540 eV", "doubts": ["Some of these results are doubtful; see the notes after them."], "not_searched": ["No further reaction was searched, since in the learned potential the precursor reacts freely with the face itself."], "whole_molecule": {"held_by": "bonding of its O to the face's Cu and bonding of its Ru to the face's Cu", "shortest_distances_Å": {"its O to the face's Cu": 1.95}, "height_of_its_Ru_above_the_undisturbed_layer's_highest_heavy_atom_Å": -0.8, "bader_charge_of_the_bound_molecule_e": -2.06, "binding_energy_eV": {"r²SCAN+rVV10": -3.35, "rev-vdW-DF2": -2.31, "optB88-vdW": -2.51, "spread": "1.04 eV (31%)"}, "vibrations": "estimated", "desorption": {"log10_prefactor_per_second_at_250_C": 17.0, "log10_rate_constant_per_second": {"r²SCAN+rVV10": [-22.7, -15.1, -10.0], "rev-vdW-DF2": [-10.4, -5.1, -1.6], "optB88-vdW": [-12.8, -7.1, -3.2], "spread": [12.3, 10.0, 8.4]}}}, "notes_on_the_results": {"doubts": ["The search moved inhibitors by up to 2.3 Å across the face, and the energies include that. No barrier to those moves was calculated, so the layer may block more than this shows."]}}, "SiOCH": "It wasn't calculated, since this layer isn't shown to stay at any of these temperatures, by any of the methods."}, "precursor_on_a_layer_with_one_molecule_missing": {"Cu(111)": {"note": "These take the layer as given, though r²SCAN+rVV10 doesn't show it to stay at 150 or 250 or 350 °C.", "cell": "1.48 nm², with 156 atoms in the slab and its layer, 2×2 k-points and a cutoff of 540 eV", "doubts": ["Some of these results are doubtful; see the notes after them."], "not_searched": ["No further reaction was searched, since in the learned potential the precursor reacts freely with the face itself."], "whole_molecule": {"held_by": "bonding of its O to the face's Cu and bonding of its Ru to the face's Cu", "shortest_distances_Å": {"its O to the face's Cu": 1.97}, "height_of_its_Ru_above_the_undisturbed_layer's_highest_heavy_atom_Å": -0.7, "bader_charge_of_the_bound_molecule_e": -2.09, "binding_energy_eV": {"r²SCAN+rVV10": -3.78, "rev-vdW-DF2": -2.79, "optB88-vdW": -2.98, "spread": "0.99 eV (26%)"}, "vibrations": "estimated", "desorption": {"log10_prefactor_per_second_at_250_C": 17.0, "log10_rate_constant_per_second": {"r²SCAN+rVV10": [-27.9, -19.3, -13.5], "rev-vdW-DF2": [-16.0, -9.7, -5.4], "optB88-vdW": [-18.3, -11.5, -7.0], "spread": [11.9, 9.6, 8.1]}}}, "fastest_reaction_by_r²SCAN+rVV10_at_250_C": {"equation": "RuO₄ → RuO₃* + O*", "doubts": ["Some of these results are doubtful; see the notes after them."], "sort": "scission of its Ru–O bond", "lengths_at_its_top_Å": {"Ru–O, parting": 2.07}, "reaction_energy_eV": {"r²SCAN+rVV10": -3.62, "rev-vdW-DF2": -2.55, "optB88-vdW": -2.74, "spread": "1.07 eV (30%)"}, "vibrations": "from the clean face and estimated", "log10_prefactor_per_second_at_250_C": 13.2, "notes_on_the_results": {"doubts": ["By r²SCAN+rVV10 at 250 °C its product mostly falls back, so its rate rests on the assumed further step, and would be higher if that is quicker, as when its parts move apart on the metal or one of them desorbs.", "Its saddle wasn't followed down to the reactants and the products.", "The search moved inhibitors by up to 1.6 Å across the face, and the energies include that. No barrier to those moves was calculated, so the layer may block more than this shows."]}}, "notes_on_the_results": {"doubts": ["The search moved inhibitors by up to 2.5 Å across the face, and the energies include that. No barrier to those moves was calculated, so the layer may block more than this shows."]}}, "SiOCH": "It wasn't calculated, since this layer isn't shown to stay at any of these temperatures, by any of the methods."}, "comparison": {"about": "These are calculated steps on ideal slabs, and no forecast of whether or where a film grows, even where the methods agree. A rule that we built on such steps called 22 of 50 published cases of selective deposition rightly (44%), where always saying “no selectivity” gets 25. What follows comes from the same states as the rates above. The precursor's uptake is how often an empty site gains it for at least a second. Where the bound molecule stays that long, every collision is assumed to count, less any that a calculated saddle before that state turns back. Otherwise it's the collisions times the chance of its likeliest reaction that leaves its central atom there. It has a range where a product can fall back or carry that atom off, or where the whole molecule, if it ignored its neighbours, would fill most sites but leaves within a second, as the further step that uses that state up takes a second or no time. Where r²SCAN+rVV10 has a by-product leave within that second, its calculated exit is the further step, and gives no range. By our own criterion the inhibitor stays where a lone molecule takes the layer's form within 100 s at 100 Pa, and then can't return to the gas within a second. A form that loses an H to a metal, or an acidic one to a bare metallic nitride's N or a metal's adsorbed O (whose hop to the metal is assumed), stays instead unless it's over 0.2 eV uphill in free energy, with that H adsorbed or gone as H₂ at 0.1 Pa, and always where we lack the H's energy. The layer is then taken to be complete, unless heat removes one of its molecules, or takes one over the top of a scission on a metal (other than a β hydrogen's), within a second, which may only thin it, and the precursor then has no rate. Nor has it where a form that wouldn't last crosses such a top, or loses one of two fragments other than H, sooner than it returns to the gas. Otherwise, where no form stays the surface is taken to be clean, though a few molecules may still break there, and where only another form does, whose layer wasn't calculated, the precursor has no rate. A layer is full by our own cut-off on what a further molecule gains, and a missing molecule's site is as it was before the inhibitor came. Further bonds, cross-links and reactions of a molecule's leftover ligands are left out, and only a few sorts of loss were searched. A form that has given off a by-product is assumed not to return, though on a hydroxylated oxide it might, by taking a neighbouring OH's proton.", "the_inhibitor's_fate": {"Cu(111)": {"r²SCAN+rVV10": ["reacts too slowly to stay", "thins or decomposes", "thins or decomposes"], "rev-vdW-DF2": ["reacts too slowly to stay", "doesn't stay", "doesn't stay"], "optB88-vdW": ["reacts too slowly to stay", "reacts too slowly to stay", "doesn't stay"]}, "SiOCH": {"r²SCAN+rVV10": ["has no known fate (its layer's energies and a lone molecule's disagree)", "has no known fate (its layer's energies and a lone molecule's disagree)", "doesn't stay"], "rev-vdW-DF2": ["doesn't stay by the paths that were found", "has no known fate (its layer's energies and a lone molecule's disagree)", "doesn't stay"], "optB88-vdW": ["has no known fate (its layer's energies and a lone molecule's disagree)", "has no known fate (its layer's energies and a lone molecule's disagree)", "doesn't stay"], "HSE06-D3(BJ)": ["has no known fate (its layer's energies and a lone molecule's disagree)", "has no known fate (its layer's energies and a lone molecule's disagree)", "doesn't stay"], "ωB97M-V": ["has no known fate (its layer's energies and a lone molecule's disagree)", "has no known fate (its layer's energies and a lone molecule's disagree)", "doesn't stay"]}}, "log10_of_the_precursor's_uptake_on_Cu(111)_over_that_on_SiOCH": {"without the inhibitor": {"r²SCAN+rVV10": [13.2, 11.5, 10.2], "rev-vdW-DF2": [13.8, 11.9, 10.6], "optB88-vdW": [12.0, 10.5, 9.5], "spread": [1.8, 1.4, 1.1]}}, "at_250_C": {"the inhibitor": "By r²SCAN+rVV10, on Cu(111) the inhibitor thins or decomposes, and on SiOCH it has no known fate (its layer's energies and a lone molecule's disagree). On Cu(111) the layer's form lasts only if the H that it loses is carried off. On Cu(111) heat removes a better-held molecule of the layer in about 10^-5 s (C₂H₅O* → C₂H₄O + H*, +1.2 eV). What that leaves can differ from the calculated gap. On Cu(111) H₂ removes a better-held molecule of the layer in about 10^0 s (C₂H₅O* + H₂ → EtOH + H*, +0.2 eV). What that leaves can differ from the calculated gap. On SiOCH the inhibitor would react in about 10^4.2 s, so a longer dose or a slightly lower barrier would leave some of it. By rev-vdW-DF2, on Cu(111) it doesn't stay. By optB88-vdW, on Cu(111) it reacts too slowly to stay.", "without the inhibitor": "By r²SCAN+rVV10, on Cu(111) the precursor binds by 3.6 eV and stays, and is assumed to be taken up at every collision, which is an upper limit, as any barrier on its way in is left out. On SiOCH the precursor is taken up by reacting (C–H* + RuO₄ → C–(RuO₄·H)*), at about 10^-7 s⁻¹. On SiOCH a reaction whose path wasn't found could be faster. Its calculated uptake is at least tenfold faster on Cu(111) by all 3 methods."}}, "run_times": {"about": "Measured hours of all the calculations that this pair draws on, most of which other records share. A card is a GPU.", "programs": ["dft", "dft", "PET-MAD-S 1.6.0", "simple-dftd3 1.7"], "r²SCAN+rVV10": {"core_hours": 1351.49}, "rev-vdW-DF2": {"core_hours": 154.27}, "optB88-vdW": {"core_hours": 165.82}, "HSE06-D3(BJ)": {"core_hours": 0.18, "card_hours": 0.11}, "ωB97M-V": {"core_hours": 0.36, "card_hours": 0.22}, "searches, and other runs": {"core_hours": 536.16, "card_hours": 0.23}}}